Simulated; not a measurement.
{"formula": "Ag2ZnAl", "space_group": "P2/m", "property": "Bader charges", "method": {"name": "r²SCAN, with Bader's analysis of the density", "program": "our DFT code", "known_error": "In our tests on over 100 crystals, our DFT code's and VASP's mean charges of an element differed by 0.01 e in the median, and by about 0.3 e at most, in perchlorates, where our DFT code's match a calculation with all the electrons."}, "notes": ["Sites are numbered by element in the order of the structure's list, and are given only where an element's atoms differ by 0.05 e or more.", "A Bader charge is not an oxidation state: in a salt it's usually smaller, and in an alloy it also counts how the atoms share the space.", "Our own script averages the atoms' charges, and gives any maximum of the density on a bond between two like atoms of a non-metal or metalloid to those atoms.", "Electrons between the atoms, as in an electride, count as an atom's unless the density has a maximum there."], "values": {"mean_charges_e": {"Ag": -0.42, "Zn": 0.02, "Al": 0.83}, "charges_of_unlike_sites_e": {"Ag1": -0.33, "Ag2": -0.52}, "mean_basin_volumes_Å3": {"Ag": 18.3, "Zn": 14.8, "Al": 12.6}}, "structure": {"cell": {"a": 4.77, "b": 2.886, "c": 4.944, "beta": 110.01}, "sites": [["Ag", "1a", 0, 0, 0], ["Ag", "1f", 0, 0.5, 0.5], ["Zn", "1e", 0.5, 0.5, 0], ["Al", "1g", 0.5, 0, 0.5]], "relaxed_in": "r²SCAN", "starting_structure": "a calculated one from the Alexandria database"}, "ground_state": {"method": "r²SCAN", "program": "our DFT code", "energy_above_hull_meV_per_atom": 37, "magnetic_order": "none"}, "notes_on_the_results": {"notes": ["The remaining notes are on the crystal's structure and ground state.", "Another structure of this formula, one from Alexandria in space group Pmm2, lies 11 meV per atom below the crystal."]}, "run_times": {"this_property": ["Our DFT code, r²SCAN single point with Bader charges (4 atoms, 3,192 k-points): 18 s on 16 vCPUs (Intel Xeon)."]}}